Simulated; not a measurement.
{"formula": "SrTeSe3", "space_group": "Pnma", "property": "relaxed structure and formation energy", "method": {"name": "r²SCAN+rVV10", "program": "dft"}, "notes": ["A learned potential took the relaxation's first steps, and DFT finished it. No distortion of lower symmetry was looked for, except any that an order of spins or orbitals brings, so the crystal may be unstable against one.", "The values with spin–orbit coupling rest on a further run, with no atom moved. All the others leave it out.", "The hull is built from a list of measured and predicted phases of these elements, in the same method. Most of those were relaxed by a learned potential and then loosely by DFT, which in a few left the potential's cell as it was.", "A label such as Se1 counts that element's sites, in the structure's order.", "The formation energy is relative to fcc Sr (ferromagnetic in r²SCAN+rVV10, unlike the real metal; the moments lower that metal by about 8 meV per Sr atom), trigonal Te and trigonal Se.", "Its band edges weren't searched for again with spin–orbit coupling, so its gap with that may be too wide. Its two gaps alone don't show whether spin–orbit coupling has inverted the bands."], "caution": "Some of these results are doubtful; see the notes after them.", "values": {"formation_energy_eV_per_atom": -0.97, "energy_above_hull_meV_per_atom": 23, "cohesive_energy_eV_per_atom": 3.48, "band_gap_eV": 0.17, "gap_is_direct": false, "least_direct_gap_eV": 0.36, "density_g_per_cm3": 5.58, "volume_Å3_per_atom": 26.93, "magnetic_order": "none", "formation_energy_with_spin_orbit_eV_per_atom": -0.964, "band_gap_with_spin_orbit_eV": 0.11, "least_direct_gap_with_spin_orbit_eV": 0.27, "dimensions_of_bonding": 3, "is_polar": false, "nearest_neighbours_Å": {"Te–Se": 2.61, "Sr–Se": 3.2}, "neighbours": {"Sr": "9 Se at 3.20 to 3.37 Å", "Te": "6 Se at 2.61 to 3.05 Å [TeSe₆ octahedron, uneven bonds, angles 85 to 95°]", "Se1": "1 Te at 2.61 Å and 4 Sr (2 at 3.25 and 2 at 3.26 Å)", "Se2": "2 Te at 2.83 Å (95° apart) and 3 Sr (1 at 3.27 and 2 at 3.37 Å)", "Se3": "3 Te (2 at 2.84 and 1 at 3.05 Å) and 2 Sr at 3.20 and 3.36 Å"}, "lowest_mixture_of_other_formulas": [{"formula": "Sr2TeSe5", "space_group": "P2_12_12", "share_of_atoms": 0.8, "formation_energy_eV_per_atom": -1.218, "structure_is_by_analogy": true}, {"formula": "Te2Se", "space_group": "C2", "share_of_atoms": 0.1, "formation_energy_eV_per_atom": -0.019, "structure_is_from": "our own calculations"}, {"formula": "TeSe2", "space_group": "C2", "share_of_atoms": 0.1, "formation_energy_eV_per_atom": -0.014, "structure_is_from": "the Materials Project"}], "energy_above_that_mixture_meV_per_atom": 8}, "structure": {"cell": {"a": 8.624, "b": 4.186, "c": 14.919}, "sites": [["Sr", "4c", 0.0916, 0.25, 0.1743], ["Te", "4c", 0.3311, 0.25, 0.9357], ["Se", "4c", 0.1867, 0.25, 0.7819], ["Se", "4c", 0.3603, 0.25, 0.4996], ["Se", "4c", 0.4711, 0.25, 0.1231]], "relaxed_in": "r²SCAN+rVV10", "before_relaxation": {"source": "a calculated one from the Alexandria database", "space_group": "Pnma", "cell": {"a": 8.722, "b": 4.225, "c": 15.076}, "sites": [["Sr", "4c", 0.0879, 0.25, 0.1768], ["Te", "4c", 0.329, 0.25, 0.9368], ["Se", "4c", 0.1885, 0.25, 0.7802], ["Se", "4c", 0.3639, 0.25, 0.4989], ["Se", "4c", 0.4699, 0.25, 0.1197]]}}, "notes_on_the_results": {"notes": ["With a gap as narrow as this crystal's, r²SCAN+rVV10 can put the wrong valley lowest, as it does in Ge.", "Through its 9 Se, Sr shares faces with 4 Sr and 1 Te, edges with 2 Sr and 4 Te, and corners with 4 Sr and 5 Te. Through its 6 Se, Te shares a face with 1 Sr, edges with 4 Sr and 4 Te, and corners with 5 Sr.", "The crystal lies 23 meV per atom above another structure of this formula, one built by analogy with a form of SrBiSe₃, in space group P2_12_12_1. That structure has a formation energy of −0.992 eV per atom and 27.8 Å³ per atom, and is listed with 80 atoms in its primitive cell. On its own mesh of k-points, that structure's gap is 1.0 eV in r²SCAN+rVV10.", "The relaxed crystal is itself among the listed phases, one from Alexandria.", "No moments survive from a start with parallel spins.", "The band gap is indirect, from a point near k = (0, 0.26, 0) to the zone-boundary point k = (0.5, 0, 0.5). The least direct gap lies at a point near k = (0.38, 0, 0). Here k is in the reciprocal axes of the conventional cell.", "In r²SCAN+rVV10, a gap as narrow as this crystal's is often half the real one, or less."], "on_the_method": {"known_error": "On compounds with a large volume per atom in our tests, it missed measured formation enthalpies by 0.06 eV per atom and volumes by 1.7% on average. Its competing phases and elements may have used any of our builds. Put on one zero, their energies agreed within 0.13 meV per atom in nine of ten, but about one magnetic run in fifty ended in another state."}}, "run_times": {"relaxation_and_ground_state": ["The learned potential PET-MAD, first guess at the structure, which DFT may not use (20 atoms): 14 s on 4 vCPUs (AMD EPYC).", "r²SCAN+rVV10 single point, 3 runs (20 atoms): from 19 s (30 k-points, light settings) to 29 s (16 k-points, spin-polarised) on 4 vCPUs (AMD EPYC), summing to 67 s.", "r²SCAN+rVV10 single point, 2 runs (20 atoms): 10 s (30 k-points, spin-polarised, light settings) and 15 s (72 k-points) on 16 vCPUs (AMD EPYC).", "r²SCAN+rVV10 relaxation (20 atoms, 36 k-points, 6 steps): 18 s on 16 vCPUs (AMD EPYC).", "r²SCAN+rVV10 single point with band energies, 4 runs (20 atoms, 48 k-points): from 15 s (bands at 22 k-points) to 31 s (bands at 80 k-points) on 16 vCPUs (AMD EPYC), summing to 77 s.", "r²SCAN+rVV10+SOC single point with band energies (20 atoms, 30 k-points, bands at 15 k-points): 36 s on 16 vCPUs (AMD EPYC).", "Together these used 47 vCPU-minutes."]}}